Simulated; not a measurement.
{"formula": "Zr3Ni8Al", "space_group": "R3m", "property": "orbital make-up of the electronic states", "method": {"name": "r²SCAN, with Löwdin's projections of the states", "program": "our DFT code", "known_error": "In our tests on 61 crystals, our DFT code and VASP agreed within 0.05 eV on a centre and 1 point on a share nine times in ten, but another choice of orbitals often changes a share by 10 to 60% of itself, and typically moves a centre by 0.1 eV, or by 0.3 for an early metal's d and 0.7 for a metal's p."}, "notes": ["Our DFT code projects the states on free atoms' orbitals, made orthogonal by Löwdin's method, and our own script averages over energy, so counts and shares are approximate.", "A shell's centre is the mean energy of the middle 80% of its filled states, over all its element's atoms, and its marks are the means around their 10% and 90% points. Its count includes its share of the bonds, so a formally empty shell has one too.", "Energies are from the Fermi level, and states are counted down to −12 eV, or −17 for Zr 4d and Al 3p. A shell may have gaps between its marks, so its centre is a mean and needn't be a level. Weight in a distant band can pull a mark far out, and the centre too.", "Densities of states are of both spins, and are converged to about 5%, except beside narrow peaks and in dips. Those at the Fermi level are averaged over about 0.1 eV, so beside a steep edge they take in its tail.", "The rest of the states lies in shells that aren't named, such as most elements' outer s, or in no orbital, as between the atoms. Most metals' empty p shells aren't projected on, so their neighbours' counts and shares take in part of that weight."], "caution": "The crystal's structure or ground state is in some doubt; see the notes after the results.", "structure": {"cell": {"a": 4.828, "c": 23.688}, "sites": [["Zr", "3a", 0, 0, 0], ["Zr", "3a", 0, 0, 0.127], ["Zr", "3a", 0, 0, 0.5138], ["Ni", "3a", 0, 0, 0.3173], ["Ni", "3a", 0, 0, 0.8179], ["Ni", "9b", 0.1664, 0.8336, 0.4012], ["Ni", "9b", 0.1683, 0.8317, 0.9016], ["Al", "3a", 0, 0, 0.6377]], "relaxed_in": "r²SCAN", "starting_structure": "a calculated one from the Alexandria database"}, "values": {"filled_shells": {"Zr 4d": {"electrons_per_atom": 3.2, "centre_eV": -2.82, "lower_mark_eV": -5.1, "upper_mark_eV": -0.6}, "Ni 3d": {"electrons_per_atom": 8.8, "centre_eV": -2.26, "lower_mark_eV": -3.8, "upper_mark_eV": -0.8}, "Al 3p": {"electrons_per_atom": 2.5, "centre_eV": -3.72, "lower_mark_eV": -6.3, "upper_mark_eV": -0.8}}, "states_at_the_fermi_level_per_eV_per_atom": 0.7, "mean_states_per_eV_per_atom_in_ranges_from_the_fermi_level": {"−1.5 to 0 eV": 1.42, "−0.3 to 0 eV": 0.65, "0 to 0.3 eV": 0.6, "0 to 1.5 eV": 0.82}, "shares_at_the_fermi_level_percent": {"Ni 3d": 57, "Zr 4d": 21, "Al 3p": 5, "the rest": 17}, "states_at_the_fermi_level_per_eV_per_atom_of_its_element": {"Zr 4d": 0.59, "Ni 3d": 0.59, "Al 3p": 0.44}}, "ground_state": {"method": "r²SCAN", "program": "our DFT code", "energy_above_hull_meV_per_atom": 57, "magnetic_order": "ferromagnetic", "kind_of_order_is_decided_in_this_method": false}, "notes_on_the_results": {"notes": ["Within 1.5 eV of the Fermi level the density of states, per eV and atom and averaged over about 0.1 eV, is highest (2.74) at −1.40 eV. It stays above half of that from −1.63 to −0.93 eV, which reaches beyond those 1.5 eV. Within 1.5 eV of the Fermi level it is lowest (0.48) at +0.25 eV.", "The remaining notes are on the crystal's structure and ground state.", "Learned potentials relaxed some other structures of this formula and put them higher, and DFT didn't calculate them, so one may still be lower.", "The magnetic order is undecided, since the lowest states are too close to rank with confidence. DFT often gives a metal weak moments that the real one lacks, so this one's may not be real."]}, "run_times": {"this_property": ["Our DFT code, r²SCAN single point with density of states (12 atoms, 9×9×9 k-mesh, 16×16×16 k-mesh for the density of states, spin-polarised): 5.3 min on 16 vCPUs (Intel Xeon)."]}}